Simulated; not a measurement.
{"formula": "Sc5RhIn4", "space_group": "P4/mmm", "property": "plasma frequency and Fermi velocity", "method": {"name": "r²SCAN", "program": "The DFT code and BoltzTraP2 26.3.1", "known_error": "In our tests on 28 metals, its plasma frequencies missed the measured ones by 13% in the median and were mostly too high, most of all in the magnets Fe and FeSn, at 1.7 and 2.6 times the measured."}, "notes": ["BoltzTraP2 interpolated the bands from 680 irreducible k-points. The sums over the Fermi surface are at 300 K, without spin–orbit coupling. The plasma frequency is Drude's, unscreened. All electrons are taken to have one mean free path λ, which isn't calculated. Correlations that make electrons heavier are left out.", "These are the figures of the magnetic order that is given, and can change much with that order.", "The remaining notes are on the crystal's structure and ground state.", "r²SCAN can give a metal moments that are too large, or that the real one lacks, and can choose the wrong order."], "caution": "The crystal's structure or ground state is in some doubt; see the notes after the results.", "values": {"plasma_frequency_eV": 3.63, "rms_fermi_velocity_1e5_m_per_s": 4.4, "resistivity_times_mean_free_path_1e-16_ohm_m2": 18.4, "lowest_plasma_frequency_eV": 3.08, "highest_plasma_frequency_eV": 3.87, "resistivity_times_mean_free_path_along_best_axis_1e-16_ohm_m2": 16.5, "resistivity_times_mean_free_path_along_worst_axis_1e-16_ohm_m2": 24.0, "spin_polarisation_of_current_percent": -5}, "structure": {"cell": {"a": 3.189, "c": 20.842}, "sites": [["Sc", "1a", 0, 0, 0], ["Sc", "2g", 0, 0, 0.21], ["Sc", "2g", 0, 0, 0.422], ["Rh", "1d", 0.5, 0.5, 0.5], ["In", "2h", 0.5, 0.5, 0.1049], ["In", "2h", 0.5, 0.5, 0.314]], "relaxed_in": "r²SCAN", "starting_structure": "a calculated one from the Alexandria database"}, "ground_state": {"method": "r²SCAN", "program": "dft", "energy_above_hull_meV_per_atom": 13, "magnetic_order": "ferrimagnetic", "kind_of_order_is_decided_in_this_method": false}, "notes_on_the_results": {"notes": ["The plasma frequency is 3.87 eV in the ab plane and 3.08 along c, with a root mean square of 3.63.", "The resistivity times λ is 16.5 × 10⁻¹⁶ Ω m² in the ab plane and 24.0 along c, with a harmonic mean of 18.4.", "The mean plasma frequency is 2.50 eV for the majority spin and 2.63 eV for the minority spin, which add in squares. In these sums the two spins have 0.30 and 0.25 states per eV and atom, with root-mean-square velocities of 4.09 and 4.75 × 10⁵ m/s. With one relaxation time, the current's spin polarisation is 5%, in favour of the minority spin.", "The remaining notes are on the crystal's structure and ground state.", "The magnetic order is undecided, since the lowest states are too close to rank with confidence."]}, "run_times": {"this_property": ["r²SCAN single point with band energies, 7 runs (10 atoms, 484 k-points, spin-polarised): from 19 s (bands at 57 k-points) to 41 s (bands at 680 k-points) on 16 vCPUs (AMD EPYC), summing to 3.5 min.", "BoltzTraP2, band interpolation and Boltzmann transport, 4 runs (10 atoms, 17 bands): from 12 s (57 irreducible k-points) to 19 s (680 irreducible k-points) on 4 vCPUs (AMD EPYC), summing to 63 s.", "Together these used 61 vCPU-minutes."]}}